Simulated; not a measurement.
{"formula": "MgHfPd2Ga2", "space_group": "P-3m1", "property": "plasma frequency and Fermi velocity", "method": {"name": "r²SCAN", "program": "The DFT code and BoltzTraP2 26.3.1", "known_error": "In our tests on 28 metals, its plasma frequencies missed the measured ones by 13% in the median and were mostly too high, most of all in the magnets Fe and FeSn, at 1.7 and 2.6 times the measured."}, "notes": ["BoltzTraP2 interpolated the bands from 231 irreducible k-points. The sums over the Fermi surface are at 300 K, without spin–orbit coupling. The plasma frequency is Drude's, unscreened. All electrons are taken to have one mean free path λ, which isn't calculated. Correlations that make electrons heavier are left out."], "values": {"plasma_frequency_eV": 5.62, "rms_fermi_velocity_1e5_m_per_s": 6.58, "resistivity_times_mean_free_path_1e-16_ohm_m2": 10.9, "lowest_plasma_frequency_eV": 5.39, "highest_plasma_frequency_eV": 6.04, "resistivity_times_mean_free_path_along_best_axis_1e-16_ohm_m2": 9.42, "resistivity_times_mean_free_path_along_worst_axis_1e-16_ohm_m2": 11.9}, "structure": {"cell": {"a": 4.376, "c": 6.052}, "sites": [["Mg", "1a", 0, 0, 0], ["Hf", "1b", 0, 0, 0.5], ["Pd", "2d", "1/3", "2/3", 0.2554], ["Ga", "2d", "1/3", "2/3", 0.7453]], "relaxed_in": "r²SCAN", "starting_structure": "a calculated one from the Alexandria database"}, "ground_state": {"method": "r²SCAN", "program": "dft", "energy_above_hull_meV_per_atom": 54, "magnetic_order": "none"}, "notes_on_the_results": {"notes": ["The plasma frequency is 5.39 eV in the ab plane and 6.04 along c, with a root mean square of 5.62. On their own k-mesh, these sums have 0.47 states per eV and atom at the Fermi level.", "The resistivity times λ is 11.9 × 10⁻¹⁶ Ω m² in the ab plane and 9.42 along c, with a harmonic mean of 10.9."]}, "run_times": {"this_property": ["r²SCAN single point with band energies, 3 runs (6 atoms, 486 k-points): from 13 s (bands at 98 k-points) to 19 s (bands at 320 k-points) on 4 vCPUs (AMD EPYC), summing to 46 s.", "BoltzTraP2, band interpolation and Boltzmann transport, 2 runs (6 atoms, 6 bands): 16 s (98 irreducible k-points) and 18 s (231 irreducible k-points) on 4 vCPUs (Intel Xeon).", "Together these used 5.3 vCPU-minutes."]}}